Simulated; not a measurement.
{"formula": "BiScGeO5", "space_group": "C2/c", "property": "refractive index and optical absorption", "method": {"name": "r²SCAN by independent particles, moved to HSE06's gap, without excitons, local fields, phonons or spin–orbit coupling", "program": "dft", "known_error": "In our tests on 54 crystals with direct gaps over 1.2 eV, it missed the refractive index measured below the gap by 3% on average, while Abbe numbers were about a quarter too high, and absorption near the edge was often only half the measured."}, "notes": ["If p, d or f levels of Bi form a band edge, spin–orbit coupling mixes them, which can brighten a weak or forbidden transition, though not one that parity forbids, and can shrink the spread between polarisations.", "The onsets share the error of HSE06's gap. In our tests on 56 compounds of Tl, Pb or Bi, HSE06 without spin–orbit coupling missed the measured gap by 0.5 eV on average, and was usually too wide.", "Coordinates of k are in the reciprocal axes of the conventional cell.", "The remaining notes are on the crystal's structure and ground state.", "With spin–orbit coupling a gap in r²SCAN is usually too narrow, so it needn't be nearer the real one than the gap without."], "caution": "Some of these results are doubtful; see the notes after them.", "structure": {"cell": {"a": 6.782, "b": 9.341, "c": 7.259, "beta": 112.68}, "sites": [["Bi", "4e", 0, 0.3145, 0.25], ["Sc", "4a", 0, 0, 0], ["Ge", "4e", 0, 0.6749, 0.25], ["O", "4e", 0, 0.0904, 0.25], ["O", "8f", 0.1152, 0.2146, 0.6173], ["O", "8f", 0.1839, 0.4321, 0.9323]], "relaxed_in": "r²SCAN", "starting_structure": "a calculated one from the Alexandria database"}, "values": {"refractive_index_at_long_wavelengths": 2.1, "electronic_permittivity": 4.43, "refractive_index_at_589_nm": 2.17, "refractive_index_at_589_nm_by_polarisation": {"at 8° from a": 2.14, "along b": 2.18, "nearly perpendicular to the ab plane": 2.18}, "birefringence_at_long_wavelengths": 0.041, "birefringence_at_589_nm": 0.043, "abbe_number": 24, "onset_of_direct_absorption_at_1_per_μm_eV": 4.1, "onset_above_band_gap_eV": 0.35, "onset_of_direct_absorption_at_10_per_μm_eV": 4.51, "direct_absorption_at_589_nm_per_μm": 0, "efficiency_of_an_ideal_solar_cell_0.5_μm_thick_by_direct_absorption_percent": 0.1}, "ground_state": {"method": "r²SCAN", "program": "dft", "energy_above_hull_meV_per_atom": 45, "magnetic_order": "none"}, "notes_on_the_results": {"notes": ["Every transition is moved up by 0.75 eV, which makes the least direct gap 3.83 eV, as in HSE06. The band gap in HSE06 is 3.75 eV, and without phonons nothing is absorbed between the two.", "The transition across r²SCAN's least direct gap, at a point near k = (0.23, 0, −0.29), is weak: its Kane energy 2|p|²/m is 0.13 eV, as a mean over polarisations. The first transition at that point whose mean Kane energy is 1 eV or more lies 1.28 eV higher.", "Some polarisation reaches 1 per μm at 3.89 eV, and at 4.25 eV all of them do, a spread of 0.36 eV. The first polarisation lies along b and the last nearly perpendicular to the ab plane, 90° apart.", "Up to 11 eV, the mean ε₂, smoothed, has a peak of 6.7 at 6.7 eV.", "Spin–orbit coupling, which is left out, narrows the least direct gap by 0.37 eV, and may move the onsets by as much.", "The remaining notes are on the crystal's structure and ground state.", "Without spin–orbit coupling, a wide gap in r²SCAN of an oxide of Bi is typically within about 10% of the measured edge of absorption."]}, "run_times": {"this_property": ["HSE06 single point with band energies (16 atoms, 24 k-points, bands at 4 k-points): 22 s on 16 vCPUs (AMD EPYC).", "r²SCAN single point with independent-particle optics, 2 runs (16 atoms, 84 k-points): 25 s (1 k-point for the optics, 36 empty bands) and 8.0 min (57 empty bands) on 4 vCPUs (AMD EPYC).", "Together these used 39 vCPU-minutes."]}}